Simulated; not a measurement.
{"formula": "Bi5Se5S2", "space_group": "C2/m", "property": "Bader charges", "method": {"name": "r²SCAN+rVV10, with Bader's analysis of the density", "program": "our DFT code", "known_error": "In our tests on over 100 crystals, our DFT code's and VASP's mean charges of an element differed by 0.01 e in the median, and by about 0.3 e at most, in perchlorates, where our DFT code's match a calculation with all the electrons."}, "notes": ["Sites are numbered by element in the order of the structure's list, and are given only where an element's atoms differ by 0.05 e or more.", "A Bader charge is not an oxidation state: in a salt it's usually smaller, and in an alloy it also counts how the atoms share the space.", "Our own script averages the atoms' charges, and gives any maximum of the density on a bond between two like atoms of a non-metal or metalloid to those atoms.", "Electrons between the atoms, as in an electride, count as an atom's unless the density has a maximum there.", "The values leave out spin–orbit coupling."], "structure": {"cell": {"a": 13.542, "b": 4.266, "c": 12.147, "beta": 106.92}, "sites": [["Bi", "2a", 0, 0, 0], ["Bi", "4i", 0.12, 0, 0.4311], ["Bi", "4i", 0.3255, 0, 0.1794], ["Se", "2d", 0, 0.5, 0.5], ["Se", "4i", 0.2697, 0, 0.65], ["Se", "4i", 0.3407, 0, 0.9518], ["S", "4i", 0.0425, 0, 0.7879]], "relaxed_in": "r²SCAN+rVV10", "starting_structure": "a calculated one from the Alexandria database"}, "values": {"mean_charges_e": {"Bi": 1.15, "Se": -0.79, "S": -0.9}, "charges_of_unlike_sites_e": {"Se1": -0.85, "Se2": -0.79, "Se3": -0.75}, "mean_basin_volumes_Å3": {"Bi": 24.5, "Se": 31.2, "S": 28.5}}, "ground_state": {"method": "r²SCAN+rVV10", "program": "our DFT code", "energy_above_hull_meV_per_atom": 62, "magnetic_order": "none"}, "run_times": {"this_property": ["Our DFT code, r²SCAN+rVV10 single point with Bader charges (12 atoms, 288 k-points): 21 s on 16 vCPUs (AMD EPYC)."]}}